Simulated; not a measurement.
{"formula": "Sr2FePdO6", "space_group": "R-3", "property": "Bader charges", "method": {"name": "r²SCAN+U (U = 2.5 eV on Fe), with Bader's analysis of the density", "program": "our DFT code", "known_error": "In our tests on over 100 crystals, our DFT code's and VASP's mean charges of an element differed by 0.01 e in the median, and by about 0.3 e at most, in perchlorates, where our DFT code's match a calculation with all the electrons."}, "notes": ["A Bader charge is not an oxidation state: in a salt it's usually smaller, and in an alloy it also counts how the atoms share the space.", "Our own script averages the atoms' charges, and gives any maximum of the density on a bond between two like atoms of a non-metal or metalloid to those atoms.", "Electrons between the atoms, as in an electride, count as an atom's unless the density has a maximum there.", "The remaining notes are on the crystal's structure and ground state.", "r²SCAN+U can choose the wrong magnetic order, or give one to a crystal that really has none."], "caution": "The crystal's structure or ground state is in some doubt; see the notes after the results.", "values": {"mean_charges_e": {"Sr": 1.63, "Fe": 1.94, "Pd": 1.56, "O": -1.13}, "mean_basin_volumes_Å3": {"Sr": 15.4, "Fe": 7.0, "Pd": 10.3, "O": 12.1}}, "structure": {"cell": {"a": 5.573, "c": 13.441}, "sites": [["Sr", "6c", 0, 0, 0.2501], ["Fe", "3a", 0, 0, 0], ["Pd", "3b", 0, 0, 0.5], ["O", "18f", 0.0013, 0.4569, 0.7493]], "relaxed_in": "r²SCAN+U (U = 2.5 eV on Fe)", "starting_structure": "a calculated one from the Alexandria database"}, "ground_state": {"method": "r²SCAN+U", "program": "our DFT code", "energy_above_hull_meV_per_atom": 37, "magnetic_order": "ferrimagnetic"}, "notes_on_the_results": {"notes": ["The remaining notes are on the crystal's structure and ground state.", "In its magnetic order, a distortion shifts atoms by up to 0.02 Å, which is averaged out in the structure that is given.", "The crystal comes out as a metal with its U, which suits insulators: a U favours moments, and an order of charges or orbitals that would open a gap can be missed."]}, "run_times": {"this_property": ["Our DFT code, r²SCAN+U single point with Bader charges (20 atoms, 392 k-points, spin-polarised): 47 s on 16 vCPUs (AMD EPYC)."]}}